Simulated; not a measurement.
{"formula": "SrFe2C2", "space_group": "I4/mmm", "property": "magnetic ordering temperature, exchange couplings and magnons", "method": {"name": "r²SCAN linear response, with a classical Monte Carlo", "program": "The DFT code and UppASD 6.0.2"}, "notes": ["The spins are turned slightly, with all the electrons free to relax, and the energy is mapped on E = −Σ J e·e over pairs of unit vectors, so a positive J favours parallel spins.", "The Curie–Weiss temperature is much rougher than an ordering temperature, and can have the wrong sign where couplings compete.", "A coupling's neighbours are the number of such pairs that an atom of its first site has, on average.", "The remaining notes are on the crystal's structure and ground state.", "r²SCAN puts the magnetic metals Cr, Fe and Co too low in energy beside many of their compounds, so one that has been made can seem unstable, most of all where that element is among its competing phases.", "r²SCAN can give a metal moments that are too large, or that the real one lacks, and can choose the wrong order."], "caution": "Some of these results are doubtful; see the notes after them.", "values": {"neel_temperature_K": 353, "mean_field_temperature_K": 733, "curie_weiss_temperature_K": -822, "model_keeps_the_order": true, "magnon_bandwidth_meV": 286, "fastest_magnon_speed_km_per_s": 85, "slowest_magnon_speed_km_per_s": 47, "mean_spins_with_what_they_induce_μB": {"Fe": 1.3}, "chief_couplings": [{"pair": "Fe–Fe", "distance_Å": 2.49, "neighbours": 4, "spins": "opposed", "J_meV": -66.8}, {"pair": "Fe–Fe", "distance_Å": 3.53, "neighbours": 4, "spins": "parallel", "J_meV": -27.6}, {"pair": "Fe–Fe", "distance_Å": 4.99, "neighbours": 4, "spins": "parallel", "J_meV": 6.9}, {"pair": "Fe–Fe", "distance_Å": 5.58, "neighbours": 8, "spins": "opposed", "J_meV": 2.9}, {"pair": "Fe–Fe", "distance_Å": 7.05, "neighbours": 4, "spins": "parallel", "J_meV": 8.4}, {"pair": "Fe–Fe", "distance_Å": 7.64, "neighbours": 16, "spins": "parallel", "J_meV": 0.43}, {"pair": "Fe–Fe", "distance_Å": 8.99, "neighbours": 8, "spins": "opposed", "J_meV": 2.4}]}, "structure": {"cell": {"a": 3.527, "c": 10.436}, "sites": [["Sr", "2a", 0, 0, 0], ["Fe", "4d", 0, 0.5, 0.25], ["C", "4e", 0, 0, 0.323]], "relaxed_in": "r²SCAN", "starting_structure": "a calculated one, made by putting other elements into a structure from the Materials Project or the Crystallography Open Database and relaxing it with the learned potential PET-OMat"}, "ground_state": {"method": "r²SCAN", "program": "dft", "energy_above_hull_meV_per_atom": 142, "magnetic_order": "antiferromagnetic"}, "notes_on_the_results": {"notes": ["The state that began with all its spins parallel has moments of quite other sizes, and lies 55 meV per spin above this order in r²SCAN, which is far less than in the model. So its spins don't follow the model, and none of these values can be relied on.", "In this calculation it is a metal.", "All of one atom's couplings add up to: Fe +190 meV. In such a sum each counts as positive where it favours this order. The model fades them out between 12 and 24 Å, and each sum is of the faded ones, though the chief couplings are given whole. In the model, parallel spins lie 201 meV per spin above this order, with the structure held.", "In the model this order is stable against every small turn, so no spiral, canting or other order lies lower.", "Couplings that oppose this order cancel 52% of those that favour it. The Monte Carlo's figure is sensitive to errors in that share.", "The magnons are from linear spin-wave theory without anisotropy. The higher magnons would be broadened by the electrons' spin flips.", "The response is on a k-mesh of 1,728 points, with a smearing of 0.1 eV.", "A metal's distant couplings converge slowly. In our test on 142 metals of up to 16 atoms, by the force theorem, a k-mesh 1.5 times as fine, with the couplings faded out by 36 Å, changed the mean-field temperature by a median 1%. It changed those stiffnesses and magnon speeds that we would give as values by a median 3%, and one in ten by over 14%, and it reversed the order's stability against small turns in 9 of the metals."]}, "run_times": {"this_property": ["r²SCAN single point (5 atoms, 243 k-points, spin-polarised, light settings): 6 s on 4 vCPUs (AMD EPYC).", "r²SCAN single point with exchange couplings (5 atoms, 1,728 k-points, spin-polarised): 6.7 min on 4 vCPUs (Intel Xeon).", "UppASD, classical Heisenberg Monte Carlo temperature scan with the model's ground state and spin waves (2 spins and 1,820 couplings per cell, supercells of some thousands of spins): 15 min on 4 vCPUs (Intel Xeon).", "Together these used 89 vCPU-minutes."]}}